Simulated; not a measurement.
{"formula": "K4PbO4", "space_group": "P-1", "property": "dielectric response", "method": {"name": "r²SCAN perturbation theory, at 0 K", "program": "dft", "known_error": "In our tests of r²SCAN on salts of Pb or Bi, without spin–orbit coupling, the static permittivity was typically 17% from the measured one and up to 68% (12 crystals), and no electronic permittivity under 10 was compared with a measurement."}, "notes": ["The indices and the reflectance, at normal incidence, hold well below the gap and above the vibrations, and the polarisability is by Clausius and Mossotti's relation. A single permittivity is a mean over directions, and the single index and the reflectance follow from the mean electronic permittivity. The principal indices are listed lowest first, and the birefringence is their spread.", "Tensors have x along a and y in the plane of a and b, and a Born tensor is that of the atom at its site's listed position, with a row for each direction of the field. An element's sites are numbered in the structure's order.", "The listed frequencies are harmonic, at Γ and transverse, with each degenerate set given once. Stability away from Γ wasn't calculated.", "The remaining notes are on the crystal's structure and ground state.", "The gap in r²SCAN is typically 20 to 30% too narrow, by our tests."], "structure": {"cell": {"a": 6.586, "b": 6.578, "c": 9.886, "alpha": 71.59, "beta": 79.6, "gamma": 67.54}, "sites": [["K", "2i", 0.2282, 0.4565, 0.1109], ["K", "2i", 0.2446, 0.2593, 0.5224], ["K", "2i", 0.2537, 0.9126, 0.3249], ["K", "2i", 0.2728, 0.0136, 0.9379], ["Pb", "2i", 0.2824, 0.6529, 0.7449], ["O", "2i", 0.0256, 0.7978, 0.8825], ["O", "2i", 0.1321, 0.6587, 0.5762], ["O", "2i", 0.4766, 0.8581, 0.6941], ["O", "2i", 0.4779, 0.3312, 0.8609]], "relaxed_in": "r²SCAN", "starting_structure": "a measured one from the Crystallography Open Database"}, "values": {"static_permittivity": 7.66, "electronic_permittivity": 2.91, "ionic_permittivity": 4.75, "refractive_index": 1.71, "principal_refractive_indices": [1.695, 1.701, 1.724], "birefringence": 0.03, "reflectance_below_the_gap": 0.068, "electronic_polarisability_Å3_per_formula_unit": 17.4, "static_permittivity_tensor": [[7.82, -0.59, -0.49], [-0.59, 7.71, 0.48], [-0.49, 0.48, 7.45]], "electronic_permittivity_tensor": [[2.93, -0.02, 0.05], [-0.02, 2.9, -0.01], [0.05, -0.01, 2.91]], "born_charges_e": [{"site": "K1", "mean": 1.09, "tensor": [[1.26, 0.06, 0.09], [0.01, 0.86, -0.07], [0.04, -0.08, 1.16]]}, {"site": "K2", "mean": 1.12, "tensor": [[1.1, 0.01, -0.07], [-0.03, 1.16, -0.03], [0.1, 0.07, 1.1]]}, {"site": "K3", "mean": 1.14, "tensor": [[1.13, -0.1, -0.01], [-0.06, 1.17, 0.01], [-0.08, -0.09, 1.13]]}, {"site": "K4", "mean": 1.16, "tensor": [[1.02, 0, 0.04], [0.07, 1.32, 0.1], [-0.03, 0.08, 1.13]]}, {"site": "Pb", "mean": 2.71, "tensor": [[2.73, 0.01, 0.08], [0, 2.64, -0.03], [0.11, -0.03, 2.77]]}, {"site": "O1", "mean": -1.81, "tensor": [[-1.82, 0.34, 0.22], [0.29, -1.77, -0.35], [0.24, -0.3, -1.85]]}, {"site": "O2", "mean": -1.8, "tensor": [[-1.81, -0.09, -0.37], [-0.16, -1.52, -0.18], [-0.53, -0.18, -2.07]]}, {"site": "O3", "mean": -1.8, "tensor": [[-2.09, -0.39, 0.22], [-0.38, -1.67, 0.15], [0.27, 0.22, -1.64]]}, {"site": "O4", "mean": -1.81, "tensor": [[-1.53, 0.17, -0.21], [0.26, -2.19, 0.41], [-0.12, 0.31, -1.72]]}], "infrared_active_frequencies_cm-1": [79, 83, 93, 105, 108, 113, 128, 132, 142, 147, 154, 174, 180, 187, 191, 211, 223, 246, 266, 290, 497, 502, 527, 570], "permittivity_that_each_adds": [0.54, 0.17, 0.08, 0.18, 0.12, 0.04, 0.36, 0.15, 0.05, 0.19, 0.06, 0.21, 0.01, 0.07, 0.0, 0.61, 0.67, 0.46, 0.19, 0.08, 0.18, 0.17, 0.15, 0.01], "other_optical_frequencies_cm-1": [50, 59, 65, 74, 80, 102, 110, 118, 127, 137, 140, 148, 166, 172, 176, 182, 192, 198, 230, 239, 244, 266, 292, 499, 511, 548, 567], "highest_polar_longitudinal_frequency_cm-1": 582}, "ground_state": {"method": "r²SCAN", "program": "dft", "energy_above_hull_meV_per_atom": 0, "magnetic_order": "none"}, "notes_on_the_results": {"notes": ["Of the 4.75 that the ions add to the mean permittivity, 0.67 comes from the vibration at 223 cm⁻¹ (kinetic energy 85% O and 11% K), 0.61 from that at 211 cm⁻¹ (83% O and 13% K) and 0.54 from that at 79 cm⁻¹ (83% K and 12% O). The polar vibrations' mean frequency, weighted by what each adds and taken over inverse squares, is 139 cm⁻¹.", "The lowest optical vibration's kinetic energy is 67% K, 22% O and 11% Pb, and the highest one's 99% O.", "The structure's symmetry forbids piezoelectricity."]}, "run_times": {"this_property": ["r²SCAN DFPT Γ-point phonons, permittivity and Born charges with their ground state (18 atoms, 48 k-points, further k-points of its own for the field's response): 83 s on 16 vCPUs (AMD EPYC)."]}}